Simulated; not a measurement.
{"property": "capture of carriers at a defect's level", "host": "wurtzite AlN", "formula": "AlN", "space_group": "P6_3mc", "defect": "Ga on a site of Al next to S on a site of N", "symbol": "Ga_Al–S_N", "level": "(0/-1)", "series": ["Capture at the levels of Ga_Al–S_N in wurtzite AlN", "Capture at the (0/-1) level of Ga_Al in wurtzite AlN, alone and with a neighbouring defect", "Capture at the (0/-1) level of S_N in wurtzite AlN, alone and with a neighbouring defect"], "method": "Every value is calculated by DFT, and not measured, in our plane-wave PAW DFT code. Each is under its method's name: the screened hybrid HSE06; DD-r²SCAN, which is r²SCAN with a share of 1/ε∞ = 0.236 of unscreened exact exchange; the middle-range hybrid HISS; or plain r²SCAN, whose gap is too narrow. The cell has 160 sites, on r²SCAN's lattice, with one mean-value k-point and smooth cutoffs centred on 480 eV (HSE06 and HISS) and 510 eV (DD-r²SCAN and r²SCAN). Each charge's start came from a search of many sites, shapes and spins in r²SCAN and HSE06, on an earlier build. HSE06 relaxed those starts. To find two states that a downhill path joins, one charge's structure is then given the other charge and relaxed. Each method relaxed both states at those spins, and followed each along the line through the minima, with closed shells kept unpolarised. Lower electronic states were searched for at both minima's structures, and not at the other points. The points take a looser SCF tolerance than the default, which moved a test's energy by under 0.2 meV. Where the carrier leaves its orbital on the defect, the difference of the two curves is extended as a straight line. Levels have Kumagai and Oba's correction (Phys. Rev. B 89, 195205), and count from that method's own band edges. The ions beyond the cell are added, as a second vibration that a point charge displaces, to the relaxation energies, Huang–Rhys factors, light, barriers and cross-sections. Cross-sections follow Alkauskas, Yan and Van de Walle (Phys. Rev. B 90, 075202), on each method's anharmonic curves. All take HSE06's electron–phonon coupling with the bands within 26 meV of the edge, uncorrected for the cell's charge, and a point charge's Sommerfeld factor at HSE06's harmonic mean mass. That analysis is by our own code. There is no spin–orbit coupling, dispersion term, vibrational entropy or narrowing of the gap by vibrations.", "lab_check": {"result": "This kind missed most of the marks that were set before it was compared with measurements. Only its levels passed. The figures are HSE06's, mostly for Si, Ge and GaN, and no gate oxide or silicon nitride was checked.", "levels": "Passed in HSE06 and DD-r²SCAN, and missed in the other two. 55 of 57 were found, and missed by 0.13 eV on average (10% of the gap), and by up to 0.67. DD-r²SCAN's missed by 0.13, HISS's by 0.18 and r²SCAN's by 0.28. Differences within a host missed by 0.14 eV, which is 90% of their mean size, though those over 0.2 eV had the right sign in 93% of pairs. The only three in oxides (Ga₂O₃ and ZnO) were all about 0.4 eV too shallow (34 to 71% of their depth). HSE06's gaps of GaN and AlN are 8% too narrow, and the other hybrids' 5 to 16% too wide. Oxides' gaps may be further off.", "relaxation_energies": "Missed. 20 were too large by 0.17 eV on average (53% of the measured mean), as an offset and not a factor, and the other hybrids' were larger still. In GaN about 0.07 eV of that comes from how the measured ones are defined. Changes within a host were good to 28%, and those over 0.1 eV had the right sign in 96% of pairs. Ten phonon energies were 37% too low, largely as they leave out the ions beyond the cell.", "light": "Missed. All 16 energies were too low, by 0.45 eV on average (17%; DD-r²SCAN's missed by 12% and HISS's by 11%) and by up to 1.3 in ZnO, though changes over 0.2 eV within a host all had the right sign. Ten widths in GaN were within 11% on average, but their order was unreliable.", "cross_sections": "Missed badly. 30 of 44 got a value. The 16 that release under three times their relaxation energy were off by a median factor of 10, and by up to 10⁵. The other 14 were off by a median factor of about 6,000, and by up to 10¹⁰ or more, nearly all too low, as were all 7 at attractive centres.", "barriers": "Missed. The cross-sections' own had a value for only 11, which missed by 0.02 eV on average, or as much as their size. Of the 16 classical barriers on the curves, 8 were under 0.1 eV, and the rest were 0.12 to 2.3 eV. So a high barrier or a small cross-section here doesn't show that the real capture is slow."}, "known_error": "A random sample, of 69 levels of 25 defects, was repeated in HSE06 in a cell about twice as large, at one k-point. In gaps over 2 eV the levels moved by 0.3% of the gap on average, the relaxation energies by 1.5% of their mean and the barriers by 5% of theirs. In narrower gaps those were 1.3%, 7% and 27%, the last mostly in a few cases. Cross-sections typically moved under twofold, but at worst by over 10⁵ (in Ge). By the later, fuller set of those repeats, about one in nine distances between the minima, and one in seven Huang–Rhys factors, moved by 10% or more. Searching 26 crossings in all coordinates changed their barriers by about 20% of their mean, and lowered 5 by over 0.1 eV. In a small cell, VASP's HSE06 repeated 172 sums of the two relaxation energies to 0.3% of their mean in the wider gaps, and to 0.5% in the narrower. In one more it ended in another electronic state, and was 55% higher. A barrier that rests on an extended curve is rough. Searching 61 defects again, with three times the random moves, found a lower state at 7 of their 183 stable charges (4%).", "definitions": "Q is the mass-weighted distance along the straight line from the higher charge's minimum (x = 0) to the lower's (x = 1). A charge's relaxation energy is its energy at the other's structure above its own minimum. Its phonon energy is from the cell's curvature along Q about that minimum, and its Huang–Rhys factor counts the phonons in its relaxation. A barrier on the curves is the least classical energy at which the two states meet, with the carrier at its band's edge. Tunnelling or a crossing off the line can make a real activation energy far lower, and a repulsive centre's field adds to it. Marcus's is (released − λ)²/4λ, for the mean relaxation energy λ, where the two are within twofold. A capture is inverted if it releases more than the final charge's relaxation energy. Light's energies are vertical ones, between the level and that band's edge. They're given where they lie in the gap and both charges keep the carrier on the defect, and don't show that it glows. A width is at half height, for a Gaussian. It takes one vibration along the line for all those in the cell, and so is narrower than they would give wherever soft and stiff ones both take part. A cross-section is for direct capture by many phonons alone, into one final structure, and is the coefficient over √(3kT/m), with the density-of-states mass. It leaves out capture through excited or hydrogen-like states, other vibrations, Auger capture and light, so a real one can be far larger. The carrier is taken to be in its band, though many oxides trap holes by themselves. A host's atom between the sites, with an empty site beside it, has sometimes just swung aside by about 1 Å, with its bonds whole. A small v is a vacancy.", "band_gap_eV": {"HSE06": 5.59, "DD-r²SCAN": 6.65, "HISS": 6.62, "r²SCAN": 4.91}, "level_above_valence_band_eV": {"HSE06": 5.28, "DD-r²SCAN": 5.93, "HISS": 5.91, "r²SCAN": 4.72}, "distance_between_the_minima_u½Å": {"HSE06": 1.76, "DD-r²SCAN": 1.75, "HISS": 1.77, "r²SCAN": 1.78}, "longest_move_of_an_atom_Å": {"HSE06": 0.15, "DD-r²SCAN": 0.15, "HISS": 0.15, "r²SCAN": 0.15}, "part_of_each_relaxation_energy_from_ions_beyond_the_cell_eV": 0.2, "states": [{"charge": 0, "net_spin_μB": 1, "structure_in_HSE06": "One Ga lies 0.58 Å from a 4-fold site of Al, with 3 N at 1.96 to 1.97 Å, 1 S at 2.36 Å and 2 Al at 2.63 to 2.64 Å. One S lies on a 4-fold site of N, with 3 Al at 2.21 to 2.25 Å and 1 Ga at 2.36 Å. Those two atoms are 2.36 Å apart.", "relaxation_energy_eV": {"HSE06": 1.11, "DD-r²SCAN": 1.18, "HISS": 1.23, "r²SCAN": 1.09}, "phonon_energy_meV": {"HSE06": 49, "DD-r²SCAN": 51, "HISS": 51, "r²SCAN": 48}, "Huang_Rhys_factor": {"HSE06": 21.0, "DD-r²SCAN": 21.0, "HISS": 22.0, "r²SCAN": 20.0}}, {"charge": -1, "net_spin_μB": 0, "structure_in_HSE06": "One Ga lies 0.73 Å from a 4-fold site of Al, with 3 N at 2.05 to 2.07 Å, 1 S at 2.44 Å and 2 Al at 2.44 to 2.45 Å. One S lies on a 4-fold site of N, with 3 Al at 2.21 to 2.24 Å and 1 Ga at 2.44 Å. Those two atoms are 2.44 Å apart.", "relaxation_energy_eV": {"HSE06": 1.0, "DD-r²SCAN": 1.1, "HISS": 1.17, "r²SCAN": 0.94}, "phonon_energy_meV": {"HSE06": 51, "DD-r²SCAN": 54, "HISS": 55, "r²SCAN": 50}, "Huang_Rhys_factor": {"HSE06": 17.0, "DD-r²SCAN": 19.0, "HISS": 19.0, "r²SCAN": 17.0}}], "electron_capture": {"reaction": "Ga_Al–S_N(0) + e⁻ → Ga_Al–S_N(-1)", "centre": "neutral", "energy_released_eV": {"HSE06": 0.32, "DD-r²SCAN": 0.72, "HISS": 0.7, "r²SCAN": 0.19}, "barrier_on_the_curves_eV": {"DD-r²SCAN": 0.04, "HISS": 0.05}, "Marcus's_barrier_eV": {"HSE06": 0.13, "DD-r²SCAN": 0.04, "HISS": 0.05, "r²SCAN": 0.17}, "absorbed_light_that_frees_the_carrier_eV": {"HSE06": 1.43, "DD-r²SCAN": 1.9, "HISS": 1.93, "r²SCAN": 1.28}, "direct_multiphonon_cross_section_at_300_K_cm²": {"HSE06": 8.5e-16, "DD-r²SCAN": 2.9e-14, "HISS": 1.7e-14, "r²SCAN": 1.7e-16}, "its_range_among_the_hybrids_in_decades": 1.5, "in_HSE06": {"coupling_eV_per_u½Å": 0.18, "coupling_taken_at": "Ga_Al–S_N(-1)", "Sommerfeld_factor_at_300_K": 1.0, "coefficient_at_300_K_cm³_per_s": 1.8e-08, "cross_section_cm²": {"150 K": 3.4e-16, "450 K": 1.7e-15}, "its_activation_energy_near_300_K_eV": 0.05}}, "hole_capture": {"reaction": "Ga_Al–S_N(-1) + h⁺ → Ga_Al–S_N(0)", "centre": "attractive", "energy_released_eV": {"HSE06": 5.28, "DD-r²SCAN": 5.93, "HISS": 5.91, "r²SCAN": 4.72}, "barrier_on_the_curves_eV": {"HSE06": "over 2.5", "DD-r²SCAN": "over 2.5", "HISS": "over 2.5", "r²SCAN": "over 2.5"}, "Marcus's_barrier_eV": {"HSE06": "over 2.5", "DD-r²SCAN": "over 2.5", "HISS": "over 2.5", "r²SCAN": "over 2.5"}, "emitted_light_eV": {"HSE06": 4.17, "DD-r²SCAN": 4.75, "HISS": 4.69, "r²SCAN": 3.62}, "its_width_at_0_K_eV": {"HSE06": 0.61, "DD-r²SCAN": 0.63, "HISS": 0.64, "r²SCAN": 0.6}, "doubts_on_the_cross_section": "In HSE06 the capture releases over three times its relaxation energy, where one vibration gives far too little, and other routes usually take over. An attractive centre often captures much faster through its hydrogen-like states.", "direct_multiphonon_cross_section_at_300_K_cm²": {"HSE06": "under 1e-24", "DD-r²SCAN": "under 1e-24", "HISS": "under 1e-24", "r²SCAN": "under 1e-24"}, "in_HSE06": {"coupling_eV_per_u½Å": 0.016, "coupling_taken_at": "Ga_Al–S_N(0)", "Sommerfeld_factor_at_300_K": 16.0}}, "agreement_between_methods": {"the_level_lies": {"in the gap's upper half": "HSE06, DD-r²SCAN, HISS and r²SCAN"}, "the_lower_barrier_on_the_curves_is": {"the electron's": "HSE06, DD-r²SCAN, HISS and r²SCAN"}, "the_electron's_capture_is": {"not inverted": "HSE06, DD-r²SCAN, HISS and r²SCAN"}, "the_hole's_capture_is": {"inverted": "HSE06, DD-r²SCAN, HISS and r²SCAN"}, "range_of_λ_among_the_hybrids_as_percent_of_its_mean": 13}, "atoms_in_HSE06": {"orbital_that_takes_the_carrier": "By Löwdin's projections at x = 0.5 and one k-point, which can make like atoms differ, it has 30% on Ga1 (mostly p), 10% on N2 (mostly p), 10% on N1 (mostly p), 7% on Al4 (mostly p), 7% on Al5 (mostly p) and 7% on N3 (mostly p), and 5% on the half of the atoms that is furthest from the defect.", "bonds_and_near_distances_that_change_most_Å_from_0_to_-1": ["Al5–Ga1 2.637 → 2.451", "Al4–Ga1 2.627 → 2.442", "N2–Ga1 1.959 → 2.068", "N1–Ga1 1.957 → 2.055", "N3–Ga1 1.969 → 2.060", "Ga1–S1 2.362 → 2.439"], "columns": "atom | place at x = 0, in Å from the defect's middle | move to x = 1, in Å | moments at x = 0 and 1, in μB | Bader charges likewise", "nearest_atoms": ["Ga1 | 0.96 0.56 0.39 | 0.12 0.07 0.05 | 0.26 0.00 | 1.10 0.49", "S1 | -0.96 -0.56 -0.39 | 0.05 0.03 0.03 | 0.00 0.00 | -1.59 -1.61", "N1 | 0.46 2.23 -0.48 | -0.05 0.07 -0.05 | 0.09 0.00 | -2.28 -2.31", "N2 | 2.16 -0.72 -0.48 | 0.04 -0.08 -0.06 | 0.09 0.00 | -2.28 -2.31", "N3 | 0.49 0.28 2.28 | -0.04 -0.02 0.09 | 0.06 0.00 | -2.29 -2.33", "Al1 | -1.05 -2.65 0.29 | 0.01 0.02 -0.01 | 0.00 0.00 | 2.46 2.46", "Al2 | -2.82 0.42 0.30 | 0.02 -0.01 -0.01 | 0.00 0.00 | 2.46 2.46", "Al3 | -1.04 -0.60 -2.64 | 0.01 0.01 0.04 | 0.00 0.00 | 2.47 2.46", "Al4 | 3.58 0.32 0.22 | -0.07 0.03 0.02 | 0.09 0.00 | 2.47 2.46", "Al5 | 2.07 2.94 0.22 | -0.01 -0.08 0.02 | 0.08 0.00 | 2.47 2.47"]}, "curves_in_HSE06": {"columns": "x | Q in u½Å | the cell's energy in eV above its own minimum, of Ga_Al–S_N(0) | of Ga_Al–S_N(-1). Brackets mark a point that the curve leaves out, as one charge's electrons are changing their state there or before it, and a dash one that wasn't obtained.", "points": ["-3.54 | -6.23 | (5.957) | –", "-1.51 | -2.66 | (1.014) | –", "-0.85 | -1.51 | 0.546 | (1.713)", "-0.40 | -0.70 | 0.131 | (1.290)", "0.00 | 0.00 | 0.000 | 0.797", "0.25 | 0.44 | 0.056 | 0.485", "0.50 | 0.88 | 0.225 | 0.228", "0.75 | 1.32 | 0.510 | 0.059", "1.00 | 1.76 | 0.912 | 0.000", "1.39 | 2.44 | 1.764 | 0.152", "1.77 | 3.11 | 2.861 | 0.609", "2.15 | 3.79 | 4.246 | 1.406", "2.55 | 4.49 | 5.974 | 2.606"]}, "host_crystal": {"primitive_cell_Å": ["3.1071 0.0000 0.0000", "-1.5536 2.6908 0.0000", "0.0000 0.0000 4.9789"], "supercell_matrix": [[-4, 0, 0], [1, -2, 2], [2, 5, 0]], "nearest_image_Å": 12.4, "means_over_directions_in_r²SCAN": {"optical_permittivity": 4.24, "static_permittivity": 8.23, "mean_longitudinal_optical_phonon_meV": 113}, "masses_of_one_band_and_valley_in_HSE06": {"electron": {"density_of_states": 0.3, "harmonic_mean": 0.3}, "hole": {"density_of_states": 1.6, "harmonic_mean": 0.64}}}, "run_times": ["HSE06 relaxation and search for lower electronic states in our DFT code, 3 runs (160 atoms): 17 to 24 s each on one H100.", "HSE06 in our DFT code: both charges' relaxations, the points of both curves, and the searches for lower electronic states (160 atoms): 109 s on one H100.", "HSE06 relaxation of the perfect supercell, and band edges in the primitive cell, in our DFT code (160 atoms): 16 s on one H200.", "HSE06 electron–phonon couplings with the band edges in our DFT code (160 atoms): 75 s on one H100.", "DD-r²SCAN in our DFT code: both charges' relaxations, the points of both curves, and the searches for lower electronic states (160 atoms): 168 s on one H100.", "DD-r²SCAN relaxation of the perfect supercell, and band edges in the primitive cell, in our DFT code (160 atoms): 17 s on one H200.", "HISS in our DFT code: both charges' relaxations, the points of both curves, and the searches for lower electronic states (160 atoms): 163 s on one H100.", "HISS relaxation of the perfect supercell, and band edges in the primitive cell, in our DFT code (160 atoms): 34 s on one H200.", "r²SCAN in our DFT code: both charges' relaxations, the points of both curves, and the searches for lower electronic states (160 atoms): 394 s on 32 vCPUs (Intel Xeon 6975P-C).", "r²SCAN relaxation of the perfect supercell, and band edges in the primitive cell, in our DFT code (160 atoms): 12 s on one H200."]}